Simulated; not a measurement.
{"formula": "Ni3Al4", "space_group": "Ia-3d", "property": "core-level binding energy in X-ray photoemission", "of": {"line": "Ni 2p3/2"}, "method": {"name": "HSE06 without the valence electrons' spin–orbit coupling, with a core electron lifted to the Fermi level on one atom in a supercell of 56 atoms, and the valence electrons relaxed (ΔSCF)", "program": "dft", "known_error": "In our tests without moments, this calculation in HSE06 put 15 measured lines of elements past Ti too low by 0.4 to 2.8 eV, so only differences between one element's crystals should be set against measurements."}, "notes": ["The energies are the calculation's own, with no measured line to set their scale. In the supercell, the DFT code's search for a lower state of the electrons was off. Satellites, vibrations and surfaces are left out."], "structure": {"cell": {"a": 11.317}, "sites": [["Ni", "48g", 0.125, 0.3688, 0.8812], ["Al", "16a", 0, 0, 0], ["Al", "48f", 0.0083, 0, 0.25]], "relaxed_in": "r²SCAN", "starting_structure": "a calculated one from the Materials Project"}, "values": {"binding_energy_from_the_fermi_level_eV": 851.04, "counted_from": "the Fermi level"}, "ground_state": {"method": "r²SCAN", "program": "dft", "energy_above_hull_meV_per_atom": 0, "magnetic_order": "none"}, "notes_on_the_results": {"notes": ["The same calculation in plain r²SCAN gives 856.43 eV. Part of that difference is the core's own, and alike in all of the element's crystals."]}, "run_times": {"this_property": ["HSE06 single point (56 atoms, 32 k-points): 3.0 min on 16 vCPUs (AMD EPYC).", "HSE06 ΔSCF core-level binding energy from a ground state and a spin-polarised core-hole run (56 atoms, 32 k-points): 43 min on 32 vCPUs (Intel Xeon).", "r²SCAN single point (56 atoms, 32 k-points): 27 s on 4 vCPUs (AMD EPYC).", "r²SCAN ΔSCF core-level binding energy from a ground state and a spin-polarised core-hole run (56 atoms, 32 k-points): 4.0 min on 16 vCPUs (AMD EPYC).", "Together these used 25 vCPU-hours."]}}